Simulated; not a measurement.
{"formula": "TlSrInF6", "space_group": "Imma", "property": "relaxed structure and formation energy", "method": {"name": "r²SCAN", "program": "our DFT code", "known_error": "On oxides and halides in our tests, it missed measured formation enthalpies by 0.07 eV per atom and volumes by 1% on average. Its competing phases and elements may have used any of our builds. Put on one zero, their energies agreed within 0.13 meV per atom in nine of ten, but about one magnetic run in fifty ended in another state."}, "notes": ["A learned potential took the relaxation's first steps, and DFT finished it. No distortion of lower symmetry was looked for, except any that an order of spins or orbitals brings, so the crystal may be unstable against one.", "The values with spin–orbit coupling rest on a further run, with no atom moved. All the others leave it out. In our tests on six compounds, our DFT code and VASP differed by 0.01 eV per atom on average in the coupling's effect on the formation energy.", "The hull is built from a list of measured and predicted phases of these elements, in the same method. Most of those were relaxed by a learned potential and then loosely by DFT, which in a few left the potential's cell as it was.", "Without spin–orbit coupling, which lowers free atoms of Tl, Pb, Bi and Po, the cohesive energy is too high.", "A label such as F1 counts that element's sites, in the structure's order.", "Our list of phases has no other structure of this formula, so none was compared.", "Without spin–orbit coupling, the gap in r²SCAN of a halide of Tl or Pb is typically about 10% too narrow."], "structure": {"cell": {"a": 7.853, "b": 7.752, "c": 10.626}, "sites": [["Tl", "4e", 0, 0.25, 0.6404], ["Sr", "4c", 0.25, 0.25, 0.25], ["In", "4a", 0, 0, 0], ["F", "4e", 0, 0.25, 0.0827], ["F", "4e", 0, 0.25, 0.376], ["F", "16j", 0.1852, 0.0342, 0.867]], "relaxed_in": "r²SCAN", "before_relaxation": {"source": "a calculated one from the Alexandria database", "space_group": "Imma", "cell": {"a": 7.94, "b": 7.942, "c": 10.848}, "sites": [["Tl", "4e", 0, 0.25, 0.6319], ["Sr", "4c", 0.25, 0.25, 0.25], ["In", "4a", 0, 0, 0], ["F", "4e", 0, 0.25, 0.0797], ["F", "4e", 0, 0.25, 0.3739], ["F", "16j", 0.1866, 0.0298, 0.8677]]}}, "values": {"formation_energy_eV_per_atom": -3.042, "energy_above_hull_meV_per_atom": 83, "cohesive_energy_eV_per_atom": 4.33, "band_gap_eV": 5.06, "gap_is_direct": false, "least_direct_gap_eV": 5.1, "density_g_per_cm3": 5.35, "volume_Å3_per_atom": 17.97, "magnetic_order": "none", "formation_energy_with_spin_orbit_eV_per_atom": -3.018, "band_gap_with_spin_orbit_eV": 4.98, "least_direct_gap_with_spin_orbit_eV": 5.01, "dimensions_of_bonding": 3, "is_polar": false, "nearest_neighbours_Å": {"In–F": 2.05, "Sr–F": 2.38, "Tl–F": 2.81}, "neighbours": {"Tl": "9 F (1 at 2.81, 4 at 2.99 and 4 at 3.27 Å) [2 more F at 3.88 Å]", "Sr": "8 F (2 at 2.38, 4 at 2.58 and 2 at 2.65 Å)", "In": "6 F (4 at 2.05 and 2 at 2.13 Å) [InF₆ octahedron, angles 80 to 100°]", "F1": "2 In at 2.13 Å (131° apart) and 2 Sr at 2.65 Å", "F2": "2 Sr at 2.38 Å (111° apart) and 1 Tl at 2.81 Å", "F3": "1 In at 2.05 Å, 1 Sr at 2.58 Å and 2 Tl at 2.99 and 3.27 Å"}, "shortest_distances_of_other_pairs_Å": {"Sr–In": 3.83, "In–In": 3.88, "Sr–Sr": 3.93}, "lowest_mixture_of_other_formulas": [{"formula": "Sr2InF7", "space_group": "P2_1/c", "share_of_atoms": 0.556, "formation_energy_eV_per_atom": -3.703, "structure_is_from": "the Materials Project"}, {"formula": "Tl2InF5", "space_group": "C2/c", "share_of_atoms": 0.444, "formation_energy_eV_per_atom": -2.404, "structure_is_by_analogy": true}], "energy_above_that_mixture_meV_per_atom": 83}, "notes_on_the_results": {"notes": ["Through its 9 F, Tl shares faces with 2 Tl, edges with 4 Sr and 2 In, and corners with 2 Sr and 4 In. Through its 8 F, Sr shares edges with 4 Tl, 2 Sr and 4 In, and corners with 2 Tl. Through its 6 F, In shares edges with 2 Tl and 4 Sr, and corners with 4 Tl and 2 In (In–F–In 131°).", "The formation energy is relative to hcp Tl, fcc Sr (ferromagnetic in r²SCAN, unlike the real metal; the moments lower that metal by about 8 meV per Sr atom), tetragonal In and F₂ molecules.", "No moments survive from a start with parallel spins.", "The band gap is indirect, from a point near k = (0.4, 0, 0) to the zone-boundary point k = (0.5, 0, 0.5). The least direct gap lies at a point near k = (0.47, 0, 0). Here k is in the reciprocal axes of the conventional cell."]}, "run_times": {"relaxation_and_ground_state": ["The learned potential PET-MAD, first guess at the structure, which DFT may not use (18 atoms): 11 s on 4 vCPUs (Intel Xeon).", "Our DFT code, r²SCAN single point, 2 runs (18 atoms, 3×3×3 k-mesh): 7 s and 19 s (spin-polarised) on 4 vCPUs (Intel Xeon).", "Our DFT code, r²SCAN relaxation (18 atoms, 3×3×3 k-mesh, 6 steps): 13 s on 4 vCPUs (Intel Xeon).", "Our DFT code, r²SCAN relaxation (18 atoms, 5×5×5 k-mesh, 2 steps): 13 s on 16 vCPUs (Intel Xeon).", "Our DFT code, r²SCAN single point with band energies, 2 runs (18 atoms, 3×3×3 k-mesh): 12 s (bands at 56 k-points) and 17 s (bands at 51 k-points) on 16 vCPUs (Intel Xeon).", "Our DFT code, r²SCAN+SOC single point with band energies (18 atoms, 3×3×3 k-mesh, bands at 12 k-points): 6 s on 16 vCPUs (AMD EPYC).", "Together these used 16 vCPU-minutes."]}}